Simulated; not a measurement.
{"formula": "VFe3Si2", "space_group": "P-3m1", "property": "Bader charges", "method": {"name": "r²SCAN, with Bader's analysis of the density", "program": "our DFT code", "known_error": "In our tests on over 100 crystals, our DFT code's and VASP's mean charges of an element differed by 0.01 e in the median, and by about 0.3 e at most, in perchlorates, where our DFT code's match a calculation with all the electrons."}, "notes": ["Sites are numbered by element in the order of the structure's list, and are given only where an element's atoms differ by 0.05 e or more.", "A Bader charge is not an oxidation state: in a salt it's usually smaller, and in an alloy it also counts how the atoms share the space.", "Our own script averages the atoms' charges, and gives any maximum of the density on a bond between two like atoms of a non-metal or metalloid to those atoms.", "Electrons between the atoms, as in an electride, count as an atom's unless the density has a maximum there.", "The remaining notes are on the crystal's structure and ground state.", "r²SCAN puts the magnetic metals Cr, Fe and Co too low in energy beside many of their compounds, so one that has been made can seem unstable, most of all where that element is among its competing phases.", "r²SCAN can give a metal moments that are too large, or that the real one lacks, and can choose the wrong order."], "caution": "The crystal's structure or ground state is in some doubt; see the notes after the results.", "structure": {"cell": {"a": 3.931, "c": 9.645}, "sites": [["V", "2d", "1/3", "2/3", 0.1694], ["Fe", "2c", 0, 0, 0.257], ["Fe", "2d", "1/3", "2/3", 0.4211], ["Fe", "2d", "1/3", "2/3", 0.9143], ["Si", "1a", 0, 0, 0], ["Si", "1b", 0, 0, 0.5], ["Si", "2d", "1/3", "2/3", 0.666]], "relaxed_in": "r²SCAN", "starting_structure": "a calculated one from the Alexandria database"}, "values": {"mean_charges_e": {"V": 1.05, "Fe": -0.44, "Si": 0.13}, "charges_of_unlike_sites_e": {"Fe1": -0.47, "Fe2": -0.45, "Fe3": -0.39, "Si1": -0.22, "Si2": 0.47, "Si3": 0.14}, "mean_basin_volumes_Å3": {"V": 8.8, "Fe": 11.2, "Si": 11.1}}, "ground_state": {"method": "r²SCAN", "program": "our DFT code", "energy_above_hull_meV_per_atom": 18, "magnetic_order": "antiferromagnetic"}, "notes_on_the_results": {"notes": ["The remaining notes are on the crystal's structure and ground state.", "In its magnetic order, a distortion strains the crystal by up to 1.6% and shifts atoms by up to 0.04 Å, which is averaged out in the structure that is given."]}, "run_times": {"this_property": ["Our DFT code, r²SCAN single point with Bader charges (24 atoms, 360 k-points, spin-polarised): 2.0 min on 16 vCPUs (AMD EPYC)."]}}